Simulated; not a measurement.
{"material": "amorphous Sr₃₇Al₂₁Si₂₁Ta₂₁ oxide", "family": "silicate, aluminate and oxynitride glasses", "design": {"Al": 21, "Mg": 0, "Sr": 37, "La": 0, "Y": 0, "Sc": 0, "Ta": 21, "Ti": 0, "nitrogen": 0}, "nominal_atomic_percent": {"Sr": 14.07, "Al": 7.99, "Si": 7.99, "Ta": 7.99, "O": 61.98}, "method": "A learned potential (a NEP fitted to r²SCAN) cooled 16 melts of about 401 atoms from 3389 K at 7 K/ps in LAMMPS. Anions were kept from pairing in the melts, and any percentage of N in the name is of the anions. The densities and neighbours are the potential's, at 300 K, over the 16 that stayed amorphous. The mean coordination counts the anions around a cation, which lie within 2.4 Å of Al, 2.1 Å of Si, 3.3 Å of Sr and 2.6 Å of Ta. The neighbours are counted in the same way. The rest are means over small cells, which the potential quenched faster. r²SCAN in the DFT code relaxed the atoms without spin, in a cell whose volume the potential had set, and HSE06 was run on the result. A gap lies between a cell's highest filled and lowest empty levels at Γ, so tail and defect states count. The formation energy is from the elements' crystals and O₂ and N₂ molecules, with no correction. The quench is many orders of magnitude faster than any real melt's, and the glass has no hydrogen or pores, so a deposited film may be denser or lighter. This composition may crystallise or unmix when it is really melted.", "check_against_measurements": {"summary": "This method's density was compared with 56 measurements on bulk silicate, aluminate and oxynitride glasses, of which 23 were new after the potential's last refit. It was 4% low on average and 11% low at worst, in the only glass with Ta, and a change between two glasses was off by 3.7% (root mean square). Only one glass had Ti, and every one with nitrogen also had Mg, Sr, Sc, Y or La. The number density is the same quantity over the known mean mass, so it has the same errors. No deposited film was compared, and nor was any gap, formation energy or coordination number.", "properties": {"density": {"bar": "met", "least_change_taken_as_resolved": "8%"}, "number density": {"bar": "met", "least_change_taken_as_resolved": "8%"}}}, "density_g_per_cm3": {"mean": 4.593, "standard_error": 0.008}, "atoms_per_nm3": {"mean": 67.323, "standard_error": 0.114}, "mean_coordination": {"mean": 5.509, "standard_error": 0.012}, "formation_energy_ev_per_atom": {"mean": -3.158, "standard_error": 0.007}, "r2scan_gap_ev": {"mean": 3.964, "standard_error": 0.096}, "hse06_gap_ev": {"mean": 5.096, "standard_error": 0.099}, "each_glass_density_g_per_cm3": [4.595, 4.592, 4.598, 4.649, 4.62, 4.613, 4.579, 4.556, 4.58, 4.631, 4.52, 4.593, 4.588, 4.589, 4.616, 4.57], "neighbours": {"Al": {"O": {"number": 4.121, "distance_angstrom": 1.78}}, "Si": {"O": {"number": 4.0, "distance_angstrom": 1.636}}, "Sr": {"O": {"number": 7.153, "distance_angstrom": 2.68}}, "Ta": {"O": {"number": 5.508, "distance_angstrom": 1.991}}}, "small_cells": {"asked": 6, "relaxed": 6, "with_hse06": 6, "whose_relaxation_ended_early": 0, "with_crystalline_order": 0}, "run_times": ["a learned potential's quench at 7 K/ps in LAMMPS, 4 melts to a run, 4 runs (400 to 402 atoms): 3,034 to 3,207 s each on 4 vCPUs (AMD EPYC).", "a learned potential's quench of 6 small cells in LAMMPS (79 atoms): 214 s on 4 vCPUs (AMD EPYC).", "r²SCAN relaxation, 6 runs (76 to 84 atoms): 31 to 69 s each on 16 vCPUs (AMD EPYC, Intel Xeon).", "r²SCAN single point, 6 runs (76 to 84 atoms): 6 to 16 s each on 16 vCPUs (AMD EPYC, Intel Xeon).", "HSE06 single point, 6 runs (76 to 84 atoms): 13 to 59 s each on 16 vCPUs (AMD EPYC, Intel Xeon)."]}